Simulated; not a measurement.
{"formula": "NaTlO2", "space_group": "R-3m", "property": "Seebeck coefficient against doping and temperature", "of": {"carriers": "holes"}, "method": {"name": "Boltzmann equation at a constant relaxation time, on HSE06's bands with spin–orbit coupling, as our own script fitted them to its levels and r²SCAN's", "program": "The DFT code and BoltzTraP2 26.3.1", "known_error": "In our only tests with gaps over 1 eV in r²SCAN, on three oxides and TiCoSb, whose gaps reach 2.2 eV, it fell short of all 14 measured coefficients, typically by a third."}, "notes": ["BoltzTraP2 interpolated the bands from 264 k-points that symmetry leaves distinct, and misses further points near the edges by about 1 meV.", "Each mass is that of one parabolic band with as many holes and the same conductivity or Seebeck coefficient.", "The values without an axis are for grains of all orientations side by side.", "While one sign of carrier conducts, the coefficient depends on how the relaxation time changes with energy, and not on its length. The second set of values has scattering in proportion to the density of states, which in doped crystals missed measurements by more, nearly always falling short, and sometimes had the wrong sign.", "Doping only moves the Fermi level in the static crystal's bands, which is crude at 10²¹ per cm³. Phonon drag and polarons are left out, and whether the crystal can be so doped or so heated isn't calculated."], "caution": "Some of these results are doubtful; see the notes after them.", "structure": {"cell": {"a": 3.366, "c": 16.42}, "sites": [["Na", "3a", 0, 0, 0], ["Tl", "3b", 0, 0, 0.5], ["O", "6c", 0, 0, 0.242]], "relaxed_in": "r²SCAN", "starting_structure": "a calculated one from the Materials Project"}, "values": {"net_doping_per_cm3": [1e+18, 1e+19, 1e+20, 1e+21], "seebeck_coefficient_microvolt_per_K": {"300 K": [669, 474, 296, 178], "600 K": [848, 650, 454, 269], "900 K": [899, 701, 503, 307]}, "seebeck_coefficient_with_scattering_by_density_of_states_microvolt_per_K": {"300 K": [517, 321, 144, 58], "600 K": [689, 491, 298, 144], "900 K": [783, 592, 395, 216]}, "seebeck_coefficient_by_axis_microvolt_per_K": {"a": {"300 K": [672, 476, 300, 184], "600 K": [852, 654, 457, 271], "900 K": [898, 699, 501, 305]}, "c": {"300 K": [654, 457, 270, 130], "600 K": [811, 614, 418, 241], "900 K": [916, 719, 521, 333]}}, "conductivity_over_relaxation_time_1e18_per_ohm_m_s": {"300 K": [0.01, 0.1, 0.98, 9.1], "600 K": [0.0091, 0.091, 0.91, 8.9], "900 K": [0.0082, 0.082, 0.82, 8.1]}, "conductivity_over_relaxation_time_by_axis_1e18_per_ohm_m_s": {"a": {"300 K": [0.014, 0.14, 1.3, 12], "600 K": [0.012, 0.12, 1.2, 12], "900 K": [0.011, 0.11, 1.1, 11]}, "c": {"300 K": [0.0038, 0.038, 0.36, 2.8], "600 K": [0.0025, 0.025, 0.24, 2.2], "900 K": [0.0021, 0.021, 0.21, 2.0]}}, "fermi_level_below_the_valence_band_top_eV": {"300 K": [-0.12, -0.06, 0.0, 0.09], "600 K": [-0.33, -0.21, -0.09, 0.04], "900 K": [-0.58, -0.4, -0.22, -0.03]}, "conductivity_mass_in_electron_masses": {"300 K": [2.7, 2.7, 2.9, 3.1], "600 K": [3.1, 3.1, 3.1, 3.1], "900 K": [3.4, 3.4, 3.4, 3.5]}, "seebeck_mass_in_electron_masses": {"300 K": [3.9, 4.0, 4.6, 7.9], "600 K": [7.8, 7.8, 7.9, 8.5], "900 K": [7.7, 7.7, 7.7, 7.7]}, "highest_power_factor_over_relaxation_time_1e10_W_per_m_K2_s": {"300 K": 29, "600 K": 65, "900 K": 76}, "doping_at_that_power_factor_per_cm3": {"300 K": 1e+21, "600 K": 1e+21, "900 K": 1e+21}, "seebeck_coefficient_at_that_power_factor_microvolt_per_K": {"300 K": 178, "600 K": 269, "900 K": 307}, "gap_of_these_bands_eV": 1.8}, "ground_state": {"method": "r²SCAN", "program": "dft", "energy_above_hull_meV_per_atom": 0, "magnetic_order": "none"}, "notes_on_the_results": {"notes": ["The bands are r²SCAN's, corrected by a fit to HSE06's own levels at 64 k-points. Near the edges the fit misses a point that is left out of it by about 2 meV, on average.", "The bands have a gap of 1.80 eV, against a gap of 1.00 eV in r²SCAN with spin–orbit coupling.", "Within 0.3 eV of their top, the valence bands have maxima at the zone-boundary point k = (0, 0, 1.5) (one valley) and at the zone-boundary point k = (0, 0, 1.5) (one valley, 0.07 eV lower). Here k is in the reciprocal axes of the conventional cell. Valleys with a barrier of under 15 meV between them count as one.", "The highest power factor is sought among the dopings of 10¹⁷ to 10²¹ per cm³ that give the coefficient the carriers' own sign, and leave the Fermi level within 0.5 eV of the gap. At 300, 600 and 900 K it is still rising at one of those limits.", "The remaining notes are on the crystal's structure and ground state.", "At its size, the gap in r²SCAN is typically 20 to 40% too narrow, by our tests, and can be under half the real one."]}, "run_times": {"this_property": ["r²SCAN+SOC single point with band energies, 6 runs (4 atoms, 196 k-points): from 5 s (bands at 22 k-points) to 23 s (bands at 98 k-points) on 4 vCPUs (Intel Xeon), summing to 65 s.", "Gaussian-process model of a hybrid's correction to the bands, 3 runs: 2 s each on 4 vCPUs (AMD EPYC), summing to 6 s.", "HSE06+SOC single point with band energies, 2 runs (4 atoms, 108 k-points, light settings): 47 s (bands at 20 k-points) and 66 s (bands at 28 k-points) on 16 vCPUs (Intel Xeon).", "BoltzTraP2, band interpolation and Boltzmann transport (4 atoms, 6 bands, 264 irreducible k-points): 12 s on 4 vCPUs (AMD EPYC).", "BoltzTraP2, band interpolation and search for valleys (4 atoms, 6 bands, 264 irreducible k-points): 8 s on 4 vCPUs (AMD EPYC).", "Together these used 36 vCPU-minutes."]}}